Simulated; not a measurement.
{"formula": "SrPd2SbAs", "space_group": "P4/nmm", "property": "plasma frequency and Fermi velocity", "method": {"name": "r²SCAN", "program": "The DFT code and BoltzTraP2 26.3.1", "known_error": "In our tests on 28 metals, its plasma frequencies missed the measured ones by 13% in the median and were mostly too high, most of all in the magnets Fe and FeSn, at 1.7 and 2.6 times the measured."}, "notes": ["BoltzTraP2 interpolated the bands from 600 irreducible k-points. The sums over the Fermi surface are at 300 K, without spin–orbit coupling. The plasma frequency is Drude's, unscreened. All electrons are taken to have one mean free path λ, which isn't calculated. Correlations that make electrons heavier are left out."], "values": {"plasma_frequency_eV": 4.18, "rms_fermi_velocity_1e5_m_per_s": 5.75, "resistivity_times_mean_free_path_1e-16_ohm_m2": 18.3, "lowest_plasma_frequency_eV": 2.44, "highest_plasma_frequency_eV": 4.82, "resistivity_times_mean_free_path_along_best_axis_1e-16_ohm_m2": 13.8, "resistivity_times_mean_free_path_along_worst_axis_1e-16_ohm_m2": 53.6}, "structure": {"origin_choice": 2, "cell": {"a": 4.596, "c": 10.307}, "sites": [["Sr", "2c", 0.25, 0.25, 0.2622], ["Pd", "2a", 0.75, 0.25, 0], ["Pd", "2c", 0.25, 0.25, 0.6075], ["Sb", "2c", 0.25, 0.25, 0.8653], ["As", "2b", 0.75, 0.25, 0.5]], "relaxed_in": "r²SCAN", "starting_structure": "a calculated one from the Open Quantum Materials Database"}, "ground_state": {"method": "r²SCAN", "program": "dft", "energy_above_hull_meV_per_atom": 0, "magnetic_order": "none"}, "notes_on_the_results": {"notes": ["The plasma frequency is 4.82 eV in the ab plane and 2.44 along c, with a root mean square of 4.18. On their own k-mesh, these sums have 0.44 states per eV and atom at the Fermi level.", "The resistivity times λ is 13.8 × 10⁻¹⁶ Ω m² in the ab plane and 53.6 along c, with a harmonic mean of 18.3."]}, "run_times": {"this_property": ["r²SCAN single point with band energies (10 atoms, 196 k-points, bands at 50 k-points): 22 s on 4 vCPUs (AMD EPYC).", "r²SCAN single point with band energies, 6 runs (10 atoms, 196 k-points): from 10 s (bands at 105 k-points) to 24 s (bands at 320 k-points) on 16 vCPUs (AMD EPYC), summing to 1.8 min.", "BoltzTraP2, band interpolation and Boltzmann transport, 4 runs (10 atoms, 5 bands): from 7 s (50 irreducible k-points) to 9 s (105 irreducible k-points) on 4 vCPUs, summing to 32 s.", "Together these used 33 vCPU-minutes."]}}